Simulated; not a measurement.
{"formula": "LuVO4", "space_group": "Cmcm", "property": "Seebeck coefficient against doping and temperature", "of": {"carriers": "holes"}, "method": {"name": "Boltzmann equation at a constant relaxation time, on HSE06's bands with spin–orbit coupling", "program": "The DFT code and BoltzTraP2 26.3.1", "known_error": "In our only tests with gaps over 1 eV in r²SCAN, on three oxides and TiCoSb, whose gaps reach 2.2 eV, it fell short of all 14 measured coefficients, typically by a third. Our tests had bands that were fitted to HSE06's levels at fewer k-points."}, "notes": ["Each mass is that of one parabolic band with as many holes and the same conductivity or Seebeck coefficient.", "While one sign of carrier conducts, the coefficient depends on how the relaxation time changes with energy, and not on its length. The second set of values has scattering in proportion to the density of states, which in doped crystals missed measurements by more, nearly always falling short, and sometimes had the wrong sign.", "Doping only moves the Fermi level in the static crystal's bands, which is crude at 10²¹ per cm³. Phonon drag and polarons are left out, and whether the crystal can be so doped or so heated isn't calculated.", "The remaining notes are on the crystal's structure and ground state.", "In our tests on thirteen oxides of pentavalent V, the gap in r²SCAN was from 13% narrower than the measured one to 30% wider, and more often wider."], "caution": "Some of these results are doubtful; see the notes after them.", "values": {"net_doping_per_cm3": [1e+18, 1e+19, 1e+20, 1e+21], "seebeck_coefficient_microvolt_per_K": {"300 K": [676, 478, 281, 101], "600 K": [753, 555, 357, 168], "900 K": [800, 602, 404, 211]}, "seebeck_coefficient_with_scattering_by_density_of_states_microvolt_per_K": {"300 K": [652, 454, 257, 73], "600 K": [713, 514, 316, 121], "900 K": [751, 553, 355, 158]}, "seebeck_coefficient_by_axis_microvolt_per_K": {"a": {"300 K": [673, 475, 278, 97], "600 K": [745, 547, 349, 158], "900 K": [788, 590, 392, 198]}, "b": {"300 K": [684, 486, 289, 112], "600 K": [766, 568, 370, 180], "900 K": [809, 611, 413, 218]}, "c": {"300 K": [708, 509, 311, 127], "600 K": [832, 634, 437, 254], "900 K": [897, 699, 501, 306]}}, "conductivity_over_relaxation_time_1e18_per_ohm_m_s": {"300 K": [0.015, 0.15, 1.5, 14], "600 K": [0.014, 0.14, 1.3, 13], "900 K": [0.011, 0.11, 1.1, 11]}, "conductivity_over_relaxation_time_by_axis_1e18_per_ohm_m_s": {"a": {"300 K": [0.036, 0.36, 3.6, 33], "600 K": [0.031, 0.31, 3.1, 28], "900 K": [0.025, 0.25, 2.5, 22]}, "b": {"300 K": [0.0081, 0.081, 0.81, 8.2], "600 K": [0.0079, 0.079, 0.79, 7.8], "900 K": [0.007, 0.07, 0.7, 6.7]}, "c": {"300 K": [0.0015, 0.015, 0.15, 1.7], "600 K": [0.0019, 0.019, 0.2, 2.2], "900 K": [0.0025, 0.025, 0.25, 2.7]}}, "fermi_level_below_the_valence_band_top_eV": {"300 K": [-0.15, -0.09, -0.02, 0.07], "600 K": [-0.34, -0.22, -0.1, 0.04], "900 K": [-0.56, -0.38, -0.2, 0.0]}, "conductivity_mass_in_electron_masses": {"300 K": [1.9, 1.9, 1.9, 2.0], "600 K": [2.1, 2.1, 2.1, 2.2], "900 K": [2.5, 2.5, 2.5, 2.6]}, "seebeck_mass_in_electron_masses": {"300 K": [4.1, 4.1, 4.1, 3.6], "600 K": [3.7, 3.7, 3.7, 3.6], "900 K": [3.6, 3.6, 3.6, 3.5]}, "highest_power_factor_over_relaxation_time_1e10_W_per_m_K2_s": {"300 K": 17, "600 K": 36, "900 K": 47}, "doping_at_that_power_factor_per_cm3": {"300 K": 4e+20, "600 K": 1e+21, "900 K": 1e+21}, "seebeck_coefficient_at_that_power_factor_microvolt_per_K": {"300 K": 158, "600 K": 168, "900 K": 211}, "gap_of_these_bands_eV": 4.86}, "structure": {"cell": {"a": 5.764, "b": 8.593, "c": 6.925}, "sites": [["Lu", "4a", 0, 0, 0], ["V", "4c", 0, 0.3626, 0.25], ["O", "8f", 0, 0.2515, 0.053], ["O", "8g", 0.2439, 0.9746, 0.25]], "relaxed_in": "r²SCAN", "starting_structure": "a calculated one from the Open Quantum Materials Database"}, "ground_state": {"method": "r²SCAN", "program": "dft", "energy_above_hull_meV_per_atom": 77, "magnetic_order": "none"}, "notes_on_the_results": {"notes": ["HSE06's levels were calculated at every k-point. A rough fit to them, from r²SCAN's bands, served only to choose the first of those k-points.", "The bands have a gap of 4.86 eV, against a gap of 3.58 eV in r²SCAN with spin–orbit coupling.", "Within 0.3 eV of their top, the valence bands have maxima at Γ (one valley), at the zone-boundary point k = (0, 0, 0.5) (one valley, 0.01 eV lower), at the zone-boundary point k = (0.5, 0.5, 0) (2 valleys, 0.17 eV lower), at the zone-boundary point k = (0, 1, 0) (one valley, 0.21 eV lower) and further off at other points. Here k is in the reciprocal axes of the conventional cell. Valleys with a barrier of under 15 meV between them count as one. Where two bands cross, the interpolation can make the crossing look like a valley.", "The sums count the calculated bands' states within 1.2 eV of the band edges, with BoltzTraP2's limit on the Fermi function's argument (fd._FD_XMAX) set to 60. For the second set, our script finds the mean squared velocity at each energy in bins of 0.005 meV, on up to eight randomly shifted k-meshes.", "BoltzTraP2 interpolated the bands from 172 k-points that symmetry leaves distinct, and misses further points near the edges by about 2 meV. As a check, the sums were repeated with those further points in the interpolation, with other random shifts. That changes the given tables of Seebeck coefficients and conductivities by 5% or less, with a coefficient's size taken as at least 86 μV/K and at most 500.", "The values without an axis are for grains of all orientations side by side. It can conduct under 5% as well along c as it does at best, so the coefficient there is of little use.", "The highest power factor is sought among the dopings of 10¹⁷ to 10²¹ per cm³ that give the coefficient the carriers' own sign, and leave the Fermi level within 0.5 eV of the gap. At 600 and 900 K it is still rising at one of those limits.", "The remaining notes are on the crystal's structure and ground state.", "The crystal lies 77 meV per atom above another structure of this formula, a measured one (COD 9013518) in space group I4_1/amd."]}, "run_times": {"this_property": ["r²SCAN+SOC single point with band energies, 6 runs (12 atoms, 48 k-points): from 9 s (bands at 14 k-points) to 30 s (bands at 78 k-points) on 16 vCPUs (Intel Xeon), summing to 1.8 min.", "r²SCAN+SOC single point with band energies (12 atoms, 48 k-points, bands at 4 k-points): 28 s on 4 vCPUs (Intel Xeon).", "Gaussian-process model of a hybrid's correction to the bands, 4 runs: 2 to 3 s each on 4 vCPUs (AMD EPYC), summing to 11 s.", "HSE06+SOC single point with band energies, 3 runs (12 atoms, 24 k-points, light settings): from 69 s (bands at 12 k-points) to 2.5 min (bands at 18 k-points) on 16 vCPUs (Intel Xeon), summing to 5.2 min.", "HSE06+SOC single point with band energies, 2 runs (12 atoms, 24 k-points, light settings): 10 min (bands at 108 k-points) and 16 min (bands at 109 k-points) on 16 vCPUs (Intel Xeon).", "BoltzTraP2, band interpolation and Boltzmann transport, 2 runs (12 atoms, 14 bands): 34 s (200 irreducible k-points) and 36 s (172 irreducible k-points) on 4 vCPUs (AMD EPYC).", "BoltzTraP2, band interpolation and search for valleys (12 atoms, 14 bands, 172 irreducible k-points): 4 s on 4 vCPUs (AMD EPYC).", "Together these used 9.0 vCPU-hours."]}}